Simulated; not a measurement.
{"formula": "NiSbSe4", "space_group": "P2/m", "property": "plasma frequency and Fermi velocity", "method": {"name": "r²SCAN+rVV10", "program": "The DFT code and BoltzTraP2 26.3.1", "known_error": "In our tests on 28 metals, its plasma frequencies missed the measured ones by 13% in the median and were mostly too high, most of all in the magnets Fe and FeSn, at 1.7 and 2.6 times the measured."}, "notes": ["BoltzTraP2 interpolated the bands from 4395 irreducible k-points. The sums over the Fermi surface are at 300 K, without spin–orbit coupling. The plasma frequency is Drude's, unscreened. All electrons are taken to have one mean free path λ, which isn't calculated. Correlations that make electrons heavier are left out.", "These are the figures of the magnetic order that is given, and can change much with that order.", "The remaining notes are on the crystal's structure and ground state.", "Without a U, r²SCAN+rVV10 can turn an insulating sulfide or selenide with moments into a metal, as r²SCAN did GaV₄S₈ in our tests, though most such metals had no gap in HSE06 either."], "caution": "The crystal's structure or ground state is in some doubt; see the notes after the results.", "values": {"plasma_frequency_eV": 2.23, "rms_fermi_velocity_1e5_m_per_s": 3.69, "resistivity_times_mean_free_path_1e-16_ohm_m2": 39.9, "lowest_plasma_frequency_eV": 1.97, "highest_plasma_frequency_eV": 2.66, "resistivity_times_mean_free_path_along_best_axis_1e-16_ohm_m2": 30.6, "resistivity_times_mean_free_path_along_worst_axis_1e-16_ohm_m2": 47.1}, "structure": {"cell": {"a": 6.298, "b": 3.669, "c": 6.246, "beta": 108.14}, "sites": [["Ni", "1a", 0, 0, 0], ["Sb", "1e", 0.5, 0.5, 0], ["Se", "2m", 0.2227, 0, 0.7435], ["Se", "2n", 0.2117, 0.5, 0.2354]], "relaxed_in": "r²SCAN+rVV10", "starting_structure": "a calculated one from the Alexandria database"}, "ground_state": {"method": "r²SCAN+rVV10", "program": "dft", "energy_above_hull_meV_per_atom": 83, "magnetic_order": "antiferromagnetic", "kind_of_order_is_decided_in_this_method": false}, "notes_on_the_results": {"notes": ["The plasma frequency is 2.66 eV at 11° from a, 2.00 along b and 1.97 at 11° from the normal to the ab plane, with a root mean square of 2.23. On their own k-mesh, these sums have 0.32 states per eV and atom at the Fermi level.", "The resistivity times λ is 30.6 × 10⁻¹⁶ Ω m² at 11° from a, 47.0 at 11° from the normal to the ab plane and 47.1 along b, with a harmonic mean of 39.9.", "The remaining notes are on the crystal's structure and ground state.", "The magnetic order is undecided, since the lowest states are too close to rank with confidence. DFT often gives a metal weak moments that the real one lacks, so this one's may not be real."]}, "run_times": {"this_property": ["r²SCAN+rVV10 single point with band energies, 17 runs (12 atoms, 384 k-points, spin-polarised): from 52 s (bands at 320 k-points) to 4.0 min (bands at 627 k-points) on 16 vCPUs, summing to 32 min.", "BoltzTraP2, band interpolation and Boltzmann transport, 4 runs (12 atoms, 10 bands): from 3 s (86 irreducible k-points) to 13 s (1,550 irreducible k-points) on 4 vCPUs (AMD EPYC), summing to 25 s.", "BoltzTraP2, band interpolation and Boltzmann transport (12 atoms, 10 bands, 4,395 irreducible k-points): 1.8 min on 32 vCPUs (AMD EPYC).", "Together these used 9.6 vCPU-hours."]}}